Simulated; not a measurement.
{"formula": "YO(OH)", "space_group": "P2_1/m", "property": "effective masses", "method": {"name": "r²SCAN without spin–orbit coupling or phonons, as the bare bands' conductivity masses, averaged over each edge's carriers at 300 K", "program": "The DFT code and BoltzTraP2 26.3.1", "known_error": "In our tests against HSE06 with spin–orbit coupling, r²SCAN's mean masses were 8% off for the electrons of 12 semiconductors and 13% off for the holes of nine, which were mostly too light."}, "notes": ["A carrier's mass is the harmonic mean over directions.", "The distance to the next band is the least at one k-point, among the states within 0.1 eV of the edge.", "Coordinates of k are in the reciprocal axes of the conventional cell.", "The remaining notes are on the crystal's structure and ground state.", "The gap in r²SCAN is typically 20 to 30% too narrow, by our tests."], "caution": "The crystal's structure or ground state is in some doubt; see the notes after the results.", "values": {"electron_mass_mₑ": 0.52, "electron_masses_by_direction_mₑ": {"along b": 0.43, "at 13° from the normal to the bc plane": 0.53, "at 13° from c": 0.65}, "electron_density_of_states_mass_mₑ": 0.51, "effective_density_of_conduction_states_at_300_K_per_cm3": 9.2e+18, "conduction_bottom_at": "Γ", "distance_to_the_next_conduction_band_eV": 0.38, "hole_mass_mₑ": 1.7, "hole_masses_by_direction_mₑ": {"along a": 0.97, "along b": 1.4, "normal to the ab plane": 16}, "hole_density_of_states_mass_mₑ": 2.4, "effective_density_of_valence_states_at_300_K_per_cm3": 9.6e+19, "valence_top_at": "zone-boundary point k = (0, 0, 0.5)", "distance_to_the_next_valence_band_eV": 0.36}, "structure": {"cell": {"a": 4.302, "b": 3.639, "c": 5.965, "beta": 108.96}, "sites": [["Y", "2e", 0.1681, 0.25, 0.3111], ["O", "2e", 0.734, 0.25, 0.4493], ["O", "2e", 0.7497, 0.25, 0.9381], ["H", "2e", 0.5198, 0.25, 0.9219]], "relaxed_in": "r²SCAN", "starting_structure": "a calculated one from the Materials Project"}, "ground_state": {"method": "r²SCAN", "program": "dft", "energy_above_hull_meV_per_atom": 0, "magnetic_order": "none"}, "notes_on_the_results": {"notes": ["The remaining notes are on the crystal's structure and ground state.", "Learned potentials relaxed some other structures of this formula and put them higher, and DFT didn't calculate them, so one may still be lower."]}, "run_times": {"this_property": ["r²SCAN single point with band energies, 3 runs (8 atoms, 96 k-points): from 5 s (bands at 162 k-points) to 9 s (bands at 254 k-points) on 4 vCPUs (AMD EPYC), summing to 22 s.", "r²SCAN single point with band energies, 2 runs (8 atoms, 96 k-points, bands at 320 k-points): 5 to 6 s each on 16 vCPUs (AMD EPYC).", "BoltzTraP2, band interpolation and Boltzmann transport (8 atoms, 4 bands, 669 irreducible k-points): 10 s on 4 vCPUs (Intel Xeon).", "Together these used 5.1 vCPU-minutes."]}}